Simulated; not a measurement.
{"formula": "Pd3Pt2In2", "space_group": "C2/m", "property": "optical response and colour of a metal", "method": {"name": "r²SCAN", "program": "dft", "known_error": "In our tests on 21 metals, its reflectance near 633 nm missed the measured one by 4 percentage points in the median, but by 19 to 28 in copper, TiN and AuAl₂, and in an earlier test by 38 in VN."}, "notes": ["The spectrum is that of independent particles, without local fields or spin–orbit coupling. The free electrons' damping isn't calculated, but taken as 0.1 eV. The transitions between bands are smeared by 0.1 eV, and their lifetimes, which would smooth peaks and dips, are left out.", "A reflectance is a flat surface's at normal incidence, and the colour is that of its mirror reflection in daylight. They and ε are means over polarisations. The film is free-standing and has that mean ε, and the sunlight is AM1.5G. The sphere is far smaller than the wavelength, and a value for a range is a mean over photon energy.", "The lowest plasmon is taken as the first energy at which ε₁ rises through zero with an ε₂ under 2, or under 5 if that zero is sharp."], "values": {"unscreened_plasma_energy_of_free_electrons_eV": 5.35, "least_unscreened_plasma_energy_over_polarisations_eV": 4.57, "polarisation_of_plasmon_and_onset": "in the direction in which the crystal conducts best", "lowest_plasmon_eV": null, "interband_onset_eV": null, "reflectance_percent": {"450 nm": 52, "550 nm": 57, "633 nm": 61, "650 nm": 62}, "permittivity_at_633_nm": {"ε1": -7.5, "ε2": 16}, "interband_ε2": {"0.5 eV": 81, "0.75 eV": 37, "1 eV": 25, "1.25 eV": 25, "1.5 eV": 21, "2 eV": 16, "3 eV": 9.7, "5 eV": 6.2}, "plasmonic_quality_−ε1/ε2_at_633_nm": 0.46, "colour_CIELAB": {"L*": 80, "a*": 1, "b*": 5, "C*": 5}, "sunlight_absorbed_by_an_opaque_piece_percent": 35, "daylight_through_a_10_nm_film_percent": 29, "width_of_hyperbolic_range_eV": 0.0, "absorption_of_a_small_sphere_in_water_um2_per_um3": {"400 to 700 nm": 21, "700 to 1350 nm": 5.1}, "mean_interband_ε2_from_800_to_2500_nm": 33}, "structure": {"cell": {"a": 8.851, "b": 4.019, "c": 6.525, "beta": 100.22}, "sites": [["Pd", "2a", 0, 0, 0], ["Pd", "4i", 0.2856, 0, 0.8513], ["Pt", "4i", 0.1389, 0, 0.4258], ["In", "4i", 0.4216, 0, 0.2702]], "relaxed_in": "r²SCAN", "starting_structure": "a calculated one from the Alexandria database"}, "ground_state": {"method": "r²SCAN", "program": "dft", "energy_above_hull_meV_per_atom": 50, "magnetic_order": "none"}, "notes_on_the_results": {"notes": ["The free electrons' plasma energy is 5.35 eV (6.2 at 6° from a, 5.1 along b and 4.6 nearly perpendicular to the ab plane). The plasmon is given for light polarised in the direction in which the crystal conducts best. That polarisation's ε₁ first rises through zero at 4.84 eV, but with an ε₂ of 6.1 that is too damped to count as a plasmon. That polarisation has no plasmon up to 24 eV.", "For light polarised in the direction in which the crystal conducts best, the ε₂ of the transitions between bands is already over 1 at 0.3 eV, the lowest energy that is looked at, so no onset is given.", "At 633 nm, depending on the polarisation, the reflectance runs from 59 to 63%, a contrast of 3 points by the unrounded values.", "The absorption of a small sphere of it in water has no strong, clear peak between 0.5 and 5 eV, but rises to 60 μm² per μm³ by 5 eV. The sphere's plasmon needs ε₁ near −3.5 and a small ε₂.", "From 5.32 eV to 6.99 eV, ε₁ is negative for one polarisation and positive for another, and that is the widest of several such stretches. But to count as hyperbolic it has to be larger in size than ε₂ in both, and no such range is 0.05 eV wide. Within that stretch it comes nearest at 5.68 eV, where ε is −0.25 + 5.8i along b and 0.79 + 6.4i at 37° from c."]}, "run_times": {"this_property": ["r²SCAN single point with independent-particle optics (7 atoms, 576 k-points, 120 bands, k·p interpolation between the k-points): 2.8 min on 4 vCPUs (AMD EPYC)."]}}